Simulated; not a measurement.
{"formula": "MgV2O4", "space_group": "Cm", "property": "lattice thermal conductivity", "of": {"temperature_K": 300}, "method": {"name": "the phonons' Boltzmann equation with three-phonon, four-phonon and isotope scattering but none by spins, and wave-like tunnelling between branches, on forces from r²SCAN+U", "program": "The DFT code, phono3py 4.13 and FourPhonon 1.3, with our own scripts for the force constants", "known_error": "Our test against measurement left out runs that failed such a check."}, "notes": ["The forces are those of the antiferromagnetic state that was calculated, at 0 K. Heat that the spins carry is left out, and so is their scattering of phonons. That scattering would lower the lattice's part, above all where the spins are disordered. In our test at 300 K, MnF₂, MnO and MnTe, and NiO and Fe₂O₃ with a U, came out at 0.7 to 1.4 times their measured conductivities, but Cr₂O₃ at 3.4 times.", "The crystal is taken as perfectly ordered, and any mixing of its elements on one kind of site, as in a solid solution, would usually lower the conductivity, and greatly if their masses differ widely.", "An element's sites are numbered in the order in which the structure lists them.", "Wavevectors q are in the reciprocal axes of the conventional cell.", "The remaining notes are on the crystal's structure and ground state.", "In our tests on oxides, the gap in r²SCAN with a U missed measured ones by 0.5 eV on average, and was about as often too wide as too narrow.", "r²SCAN+U can choose the wrong magnetic order, or give one to a crystal that really has none.", "With a U, an order of the d orbitals can distort a crystal far more than it really does."], "caution": "Some of these results are doubtful; see the notes after them.", "values": {"conductivity_W_per_m_K": null}, "structure": {"cell": {"a": 10.288, "b": 5.924, "c": 5.953, "beta": 124.63}, "sites": [["Mg", "2a", 0, 0, 0], ["Mg", "2a", 0.3761, 0, 0.1272], ["V", "2a", 0.0006, 0, 0.4926], ["V", "2a", 0.6218, 0, 0.8655], ["V", "4b", 0.2474, 0.2461, 0.4946], ["O", "2a", 0.243, 0, 0.2673], ["O", "2a", 0.2435, 0, 0.7252], ["O", "2a", 0.7518, 0, 0.2578], ["O", "2a", 0.7535, 0, 0.73], ["O", "4b", 0.0106, 0.2313, 0.2664], ["O", "4b", 0.4907, 0.2645, 0.7328]], "relaxed_in": "r²SCAN+U (U = 1 eV on V)", "starting_structure": "a calculated one from the Alexandria database"}, "ground_state": {"method": "r²SCAN+U", "program": "dft", "energy_above_hull_meV_per_atom": 38, "magnetic_order": "antiferromagnetic"}, "notes_on_the_results": {"notes": ["The conductivity isn't settled, since the fitted force constants miss the cubic forces by 27.1%, where the limit is 25%. That is a failure of the fit, which in a magnet or a metal can come of the electrons changing their state as the atoms move.", "The solution itself came to 21.3 W/(m K), as a mean over directions. That and the figures below may be far off, and count as no values. The force constants were fitted to the forces in 70 randomly displaced supercells, with Born charges found by perturbation theory with PBEsol+U, on the crystal as relaxed in that, with a U of 2.4 eV on V.", "By direction, the solution came to 21.9 W/(m K) along a, 21.5 along b and 20.5 along c.", "The heat capacity is 2.89 MJ/(m³ K). In displacements as large as classical thermal motion's, the cubic forces are 16% of the harmonic ones. The strongest bonds set that figure, which says little of a loosely held atom. Over all the modes, most of which carry little heat, the phonons' widths are on average 0.9% of their frequencies. Four-phonon collisions make 3% of the scattering of those that carry the heat.", "Half of the heat is carried by phonons below 92 cm⁻¹, and nine tenths below 198, in a spectrum that reaches 724. Half is carried by free paths of over 87 nm, in modes that hold 0.90% of the heat capacity. Half is carried by phonons that are faster than 4.2 km/s, and half by those that live longer than 19 ps. These medians follow whichever modes still carry the heat, so more scattering can raise them.", "By frequency, in steps of 50 cm⁻¹ from zero, the shares of the heat are 17, 39, 28, 6, 3 and 3%, with 3% above 300. By branch, counted from the lowest at each wavevector, the first 6 carry 25, 36, 25, 2, 1 and 1%, and the other 36 together 9%.", "These are the 8 modes with the largest shares of the heat on this mesh of 490 wavevectors, each with its number of equivalent wavevectors, its frequency, speed and lifetime, and their joint share: branch 3 at q = (0, 1/7, 0), ×2, 65 cm⁻¹, 7.9 km/s, 45 ps, 2.8%; branch 1 at q = (1/5, 0, 0), ×2, 34 cm⁻¹, 4.3 km/s, 150 ps, 2.6%; branch 2 at q = (1/5, 0, 0), ×2, 36 cm⁻¹, 4.5 km/s, 140 ps, 2.6%; branch 3 at q = (1/5, 1/7, 0), ×4, 92 cm⁻¹, 7.9 km/s, 24 ps, 2.5%; branch 3 at q = (1/5, 0, −1/7), ×2, 69 cm⁻¹, 8.1 km/s, 38 ps, 2.5%; branch 2 at q = (1/5, 1/7, −1/7), ×4, 55 cm⁻¹, 4.6 km/s, 58 ps, 2.1%; branch 3 at q = (0, 0, 1/7), ×2, 82 cm⁻¹, 8.2 km/s, 31 ps, 2.0%; branch 2 at q = (1/5, 0, −1/7), ×2, 36 cm⁻¹, 4.4 km/s, 100 ps, 2.0%. The modes nearest Γ also stand for the longer waves that the mesh misses, so their shares, and those of the lowest frequencies, depend on the mesh.", "It would be 3% higher without four-phonon scattering, the same with one isotope of each element, and the same by relaxation times. Tunnelling between modes gives 2% of it, or 0.40 W/(m K), which is left out of the shares of the heat above. Our own correction for the longest sound waves, which phono3py's mesh samples poorly, gives 15% of the conductivity. In grains of 100 nm, whose walls scatter every phonon, it is 11.0 W/(m K), or 52% as much. That includes 0.41 W/(m K) of tunnelling, which was calculated again with the walls' scattering added to the modes' widths. Of the heat in those grains, tunnelling aside, half is carried below 118 cm⁻¹ and nine tenths below 267, and the lowest three branches carry 75%. With tunnelling, the conductivity within such a grain is 11.2 W/(m K) along a, 11.4 along b and 10.7 along c.", "By the fitted force constants, the lowest optical mode at Γ is 184 cm⁻¹, with 67% of its kinetic energy on V (50% on V3 and 18% on V1), 23% on O and 10% on Mg; and the lowest mode of the waves that double the cell, at q = (0, 0, 1/2), is 104 cm⁻¹, moving the atoms mostly along b, with 64% of its kinetic energy on V (35% on V3 and 20% on V1) and 32% on O. A mode can be low because its atoms are heavy, so these shares needn't show which atom is held most loosely.", "A separate calculation of its harmonic spectrum, by frozen waves, found no imaginary mode at its own wavevectors.", "The remaining notes are on the crystal's structure and ground state.", "The crystal's structure is within 0.1 Å of space group R3m.", "The crystal's relaxation began in space group R3m with 14 atoms in the primitive cell, and didn't keep that symmetry.", "The crystal lies 38 meV per atom above another structure of this formula, one from the Materials Project in space group I4_1/a."]}, "run_times": {"this_property": ["Drawing of randomly displaced supercells: 4 s on 4 vCPUs (AMD EPYC).", "r²SCAN+U single point, 74 runs (spin-polarised): from 54 s (84 atoms, 2×2×2 k-mesh) to 12 min (140 atoms, 6 k-points) on 16 vCPUs (AMD EPYC), summing to 3.9 h.", "PBEsol+U single point, 2 runs (28 atoms, 32 k-points, spin-polarised): 21 to 31 s each on 4 vCPUs (AMD EPYC).", "PBEsol+U single point (28 atoms, 147 k-points, spin-polarised): 31 s on 16 vCPUs (AMD EPYC).", "PBEsol+U search for the lowest filling of the orbitals (28 atoms, 15 k-points, spin-polarised, light settings): 1.8 min on 4 vCPUs (AMD EPYC).", "PBEsol+U relaxation (28 atoms, 32 k-points, spin-polarised, 6 steps): 21 s on 16 vCPUs (AMD EPYC).", "PBEsol+U single point with band energies, 2 runs (28 atoms, 147 k-points, spin-polarised): 34 s (bands at 15 k-points) and 57 s (bands at 79 k-points) on 16 vCPUs (AMD EPYC).", "PBEsol+U DFPT permittivity and Born charges with their ground state (28 atoms, 81 k-points, 160-point k-mesh for the field's response in a reduced basis, spin-polarised): 6.3 min on 32 vCPUs (Intel Xeon).", "phono3py and FourPhonon, phonon Boltzmann transport with three-phonon scattering and randomly sampled four-phonon processes, after a fit of force constants to given forces (14 atoms, 490 three-phonon q-points): 9.5 min on 16 vCPUs (AMD EPYC).", "Together these used 69 vCPU-hours."]}}